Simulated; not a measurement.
{"formula": "V12RuSi3", "space_group": "Pmmm", "property": "plasma frequency and Fermi velocity", "method": {"name": "r²SCAN", "program": "The DFT code and BoltzTraP2 26.3.1", "known_error": "In our tests on 28 metals, its plasma frequencies missed the measured ones by 13% in the median and were mostly too high, most of all in the magnets Fe and FeSn, at 1.7 and 2.6 times the measured."}, "notes": ["BoltzTraP2 interpolated the bands from 3172 irreducible k-points. The sums over the Fermi surface are at 300 K, without spin–orbit coupling. The plasma frequency is Drude's, unscreened. All electrons are taken to have one mean free path λ, which isn't calculated. Correlations that make electrons heavier are left out."], "structure": {"cell": {"a": 4.693, "b": 4.69, "c": 9.385}, "sites": [["V", "2m", 0, 0.2492, 0], ["V", "2n", 0, 0.2465, 0.5], ["V", "2s", 0.5, 0, 0.121], ["V", "2s", 0.5, 0, 0.3706], ["V", "4x", 0.2504, 0.5, 0.2513], ["Ru", "1f", 0.5, 0.5, 0], ["Si", "1h", 0.5, 0.5, 0.5], ["Si", "2q", 0, 0, 0.252]], "relaxed_in": "r²SCAN", "starting_structure": "a calculated one from the Alexandria database"}, "values": {"plasma_frequency_eV": 2.11, "rms_fermi_velocity_1e5_m_per_s": 1.62, "resistivity_times_mean_free_path_1e-16_ohm_m2": 20.0, "lowest_plasma_frequency_eV": 2.07, "highest_plasma_frequency_eV": 2.17, "resistivity_times_mean_free_path_along_best_axis_1e-16_ohm_m2": 18.8, "resistivity_times_mean_free_path_along_worst_axis_1e-16_ohm_m2": 22.0}, "ground_state": {"method": "r²SCAN", "program": "dft", "energy_above_hull_meV_per_atom": 11, "magnetic_order": "none"}, "notes_on_the_results": {"notes": ["The plasma frequency is 2.17 eV along a, 2.08 along b and 2.07 along c, with a root mean square of 2.11. On their own k-mesh, these sums have 0.83 states per eV and atom at the Fermi level.", "The resistivity times λ is 18.8 × 10⁻¹⁶ Ω m² along b, 19.5 along a and 22.0 along c, with a harmonic mean of 20.0."]}, "run_times": {"this_property": ["r²SCAN single point with band energies, 13 runs (16 atoms, 216 k-points): from 12 s (bands at 80 k-points) to 1.8 min (bands at 448 k-points) on 16 vCPUs, summing to 7.8 min.", "BoltzTraP2, band interpolation and Boltzmann transport, 4 runs (16 atoms): from 3 s (13 bands, 80 irreducible k-points) to 12 s (14 bands, 1,160 irreducible k-points) on 4 vCPUs (AMD EPYC), summing to 26 s.", "BoltzTraP2, band interpolation and Boltzmann transport (16 atoms, 14 bands, 3,172 irreducible k-points): 48 s on 32 vCPUs (AMD EPYC).", "Together these used 2.5 vCPU-hours."]}}